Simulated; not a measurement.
{"formula": "Nd2NCl3", "space_group": "Pbcn", "property": "infrared spectrum", "method": {"name": "r²SCAN, from the harmonic vibrations at Γ and the Born charges", "program": "our DFT code", "known_error": "In our tests of r²SCAN on 200 measured infrared and Raman lines of 41 crystals, half of the frequencies were within 1.6% and nine in ten within 7%, soft ones worst, but no intensity was compared with a measurement; none of those tests used our PAW files with 4f in the core."}, "notes": ["By symmetry, the optical modes are 8Ag + 10B1g + 8B2g + 10B3g, seen in Raman spectra alone; 9B1u + 7B2u + 9B3u, seen in infrared spectra alone; and 8Au, seen in neither.", "Only a few kinds of bond are examined in naming a mode's motion, so it may also stretch others.", "The lines are at their harmonic, transverse frequencies. Stability away from Γ wasn't calculated. Intensities are areas, averaged over directions and for a mole of the formula as it's written. A relative one has the largest as 100, and is null where symmetry forbids the line. Brackets give the direction of the field that is absorbed. Only the main shares of the kinetic energy are given.", "The remaining notes are on the crystal's structure and ground state.", "Nd is calculated as trivalent, with its 4f electrons held in the core, so their moment and levels are left out. Its PAW file is pslibrary's, regenerated with an added f projector that was set by agreement with VASP.", "The gap in r²SCAN is usually too narrow, but the 4f levels that are left out, above all Pr's and Tb's, can really lie inside a wide gap, and make the real one narrower still."], "caution": "The crystal's structure or ground state is in some doubt; see the notes after the results.", "values": {"infrared_active_lines": 25, "strongest_line_cm-1": 410, "its_intensity_km_per_mol": 1554, "total_intensity_km_per_mol": 3637, "highest_polar_longitudinal_frequency_cm-1": 569, "lines": [{"frequency_cm-1": 34, "symmetry": "B3u (∥ a)", "relative_intensity": 0, "raman_active": false, "kinetic_energy": "Nd 81%"}, {"frequency_cm-1": 36, "symmetry": "Ag", "relative_intensity": null, "raman_active": true, "kinetic_energy": "Cl 100%"}, {"frequency_cm-1": 38, "symmetry": "B1u (∥ c)", "relative_intensity": 1, "raman_active": false, "kinetic_energy": "Cl 93%"}, {"frequency_cm-1": 47, "symmetry": "B3g", "relative_intensity": null, "raman_active": true, "kinetic_energy": "Cl 73%, Nd 27%"}, {"frequency_cm-1": 52, "symmetry": "Au", "relative_intensity": null, "raman_active": false, "kinetic_energy": "Nd 81%, Cl 15%"}, {"frequency_cm-1": 55, "symmetry": "B2u (∥ b)", "relative_intensity": 0, "raman_active": false, "kinetic_energy": "Cl 82%, Nd 16%"}, {"frequency_cm-1": 70, "symmetry": "B1g", "relative_intensity": null, "raman_active": true, "kinetic_energy": "Nd 63%, Cl 37%"}, {"frequency_cm-1": 73, "symmetry": "B1g", "relative_intensity": null, "raman_active": true, "kinetic_energy": "Cl 79%, Nd 21%"}, {"frequency_cm-1": 80, "symmetry": "B3g", "relative_intensity": null, "raman_active": true, "kinetic_energy": "Cl 95%"}, {"frequency_cm-1": 91, "symmetry": "B1u (∥ c)", "relative_intensity": 0, "raman_active": false, "kinetic_energy": "Nd 55%, Cl 44%"}, {"frequency_cm-1": 94, "symmetry": "Au", "relative_intensity": null, "raman_active": false, "kinetic_energy": "Cl 93%"}, {"frequency_cm-1": 94, "symmetry": "Ag", "relative_intensity": null, "raman_active": true, "kinetic_energy": "Nd 72%, Cl 27%"}, {"frequency_cm-1": 96, "symmetry": "B3g", "relative_intensity": null, "raman_active": true, "kinetic_energy": "Nd 65%, Cl 35%"}, {"frequency_cm-1": 97, "symmetry": "B1g", "relative_intensity": null, "raman_active": true, "kinetic_energy": "Cl 70%, Nd 30%"}, {"frequency_cm-1": 103, "symmetry": "B2g", "relative_intensity": null, "raman_active": true, "kinetic_energy": "Nd 78%, Cl 21%"}, {"frequency_cm-1": 103, "symmetry": "B1u (∥ c)", "relative_intensity": 0, "raman_active": false, "kinetic_energy": "Nd 88%"}, {"frequency_cm-1": 107, "symmetry": "B3u (∥ a)", "relative_intensity": 3, "raman_active": false, "kinetic_energy": "Cl 85%"}, {"frequency_cm-1": 107, "symmetry": "B2g", "relative_intensity": null, "raman_active": true, "kinetic_energy": "Cl 53%, Nd 47%"}, {"frequency_cm-1": 110, "symmetry": "Au", "relative_intensity": null, "raman_active": false, "kinetic_energy": "Nd 88%"}, {"frequency_cm-1": 113, "symmetry": "B3u (∥ a)", "relative_intensity": 0, "raman_active": false, "kinetic_energy": "Cl 50%, Nd 49%"}, {"frequency_cm-1": 114, "symmetry": "B1g", "relative_intensity": null, "raman_active": true, "kinetic_energy": "Nd 77%, Cl 23%"}, {"frequency_cm-1": 116, "symmetry": "B1u (∥ c)", "relative_intensity": 2, "raman_active": false, "kinetic_energy": "Cl 94%"}, {"frequency_cm-1": 117, "symmetry": "B3g", "relative_intensity": null, "raman_active": true, "kinetic_energy": "Nd 94%"}, {"frequency_cm-1": 118, "symmetry": "B3u (∥ a)", "relative_intensity": 0, "raman_active": false, "kinetic_energy": "Cl 87%"}, {"frequency_cm-1": 121, "symmetry": "B2u (∥ b)", "relative_intensity": 0, "raman_active": false, "kinetic_energy": "Nd 87%"}, {"frequency_cm-1": 126, "symmetry": "B2g", "relative_intensity": null, "raman_active": true, "kinetic_energy": "Nd 54%, Cl 46%"}, {"frequency_cm-1": 128, "symmetry": "Ag", "relative_intensity": null, "raman_active": true, "kinetic_energy": "Cl 65%, Nd 34%"}, {"frequency_cm-1": 129, "symmetry": "B1u (∥ c)", "relative_intensity": 8, "raman_active": false, "kinetic_energy": "Cl 83%, Nd 17%"}, {"frequency_cm-1": 139, "symmetry": "B3u (∥ a)", "relative_intensity": 0, "raman_active": false, "kinetic_energy": "Cl 54%, Nd 45%"}, {"frequency_cm-1": 141, "symmetry": "Ag", "relative_intensity": null, "raman_active": true, "kinetic_energy": "Nd 78%, Cl 22%"}, {"frequency_cm-1": 142, "symmetry": "B1u (∥ c)", "relative_intensity": 0, "raman_active": false, "kinetic_energy": "Cl 59%, Nd 39%"}, {"frequency_cm-1": 149, "symmetry": "B2g", "relative_intensity": null, "raman_active": true, "kinetic_energy": "Cl 96%"}, {"frequency_cm-1": 150, "symmetry": "Ag", "relative_intensity": null, "raman_active": true, "kinetic_energy": "Cl 89%"}, {"frequency_cm-1": 153, "symmetry": "B1g", "relative_intensity": null, "raman_active": true, "kinetic_energy": "Cl 76%, Nd 24%"}, {"frequency_cm-1": 156, "symmetry": "Au", "relative_intensity": null, "raman_active": false, "kinetic_energy": "Cl 97%"}, {"frequency_cm-1": 159, "symmetry": "B3g", "relative_intensity": null, "raman_active": true, "kinetic_energy": "Nd 94%"}, {"frequency_cm-1": 164, "symmetry": "B3u (∥ a)", "relative_intensity": 5, "raman_active": false, "kinetic_energy": "Cl 93%"}, {"frequency_cm-1": 169, "symmetry": "B2g", "relative_intensity": null, "raman_active": true, "kinetic_energy": "Cl 88%"}, {"frequency_cm-1": 177, "symmetry": "B2u (∥ b)", "relative_intensity": 0, "raman_active": false, "kinetic_energy": "Cl 53%, Nd 46%"}, {"frequency_cm-1": 177, "symmetry": "Au", "relative_intensity": null, "raman_active": false, "kinetic_energy": "Nd 100%"}, {"frequency_cm-1": 179, "symmetry": "B1g", "relative_intensity": null, "raman_active": true, "kinetic_energy": "Nd 78%, Cl 21%"}, {"frequency_cm-1": 182, "symmetry": "B3g", "relative_intensity": null, "raman_active": true, "kinetic_energy": "Cl 92%"}, {"frequency_cm-1": 183, "symmetry": "B2u (∥ b)", "relative_intensity": 17, "raman_active": false, "kinetic_energy": "Cl 76%, Nd 23%"}, {"frequency_cm-1": 185, "symmetry": "Au", "relative_intensity": null, "raman_active": false, "kinetic_energy": "Cl 86%"}, {"frequency_cm-1": 187, "symmetry": "B2u (∥ b)", "relative_intensity": 4, "raman_active": false, "kinetic_energy": "Nd 50%, Cl 50%"}, {"frequency_cm-1": 203, "symmetry": "B2g", "relative_intensity": null, "raman_active": true, "kinetic_energy": "Nd 82%, Cl 18%"}, {"frequency_cm-1": 204, "symmetry": "B3g", "relative_intensity": null, "raman_active": true, "kinetic_energy": "Cl 92%"}, {"frequency_cm-1": 210, "symmetry": "Ag", "relative_intensity": null, "raman_active": true, "kinetic_energy": "Nd 99%"}, {"frequency_cm-1": 211, "symmetry": "B2u (∥ b)", "relative_intensity": 5, "raman_active": false, "kinetic_energy": "Cl 96%"}, {"frequency_cm-1": 226, "symmetry": "B1u (∥ c)", "relative_intensity": 2, "raman_active": false, "kinetic_energy": "Cl 91%"}, {"frequency_cm-1": 227, "symmetry": "B3u (∥ a)", "relative_intensity": 21, "raman_active": false, "kinetic_energy": "Cl 86%"}, {"frequency_cm-1": 227, "symmetry": "Ag", "relative_intensity": null, "raman_active": true, "kinetic_energy": "Cl 94%"}, {"frequency_cm-1": 233, "symmetry": "B1g", "relative_intensity": null, "raman_active": true, "kinetic_energy": "Cl 93%"}, {"frequency_cm-1": 240, "symmetry": "Au", "relative_intensity": null, "raman_active": false, "kinetic_energy": "Cl 95%"}, {"frequency_cm-1": 274, "symmetry": "B1g", "relative_intensity": null, "raman_active": true, "kinetic_energy": "Cl 99%"}, {"frequency_cm-1": 274, "symmetry": "B3g", "relative_intensity": null, "raman_active": true, "kinetic_energy": "Cl 99%"}, {"frequency_cm-1": 284, "symmetry": "B2g", "relative_intensity": null, "raman_active": true, "kinetic_energy": "Cl 75%, Nd 24%"}, {"frequency_cm-1": 390, "symmetry": "B2g", "relative_intensity": null, "raman_active": true, "kinetic_energy": "N 96%", "motion": "stretches Nd–N"}, {"frequency_cm-1": 390, "symmetry": "Ag", "relative_intensity": null, "raman_active": true, "kinetic_energy": "N 96%", "motion": "stretches Nd–N"}, {"frequency_cm-1": 410, "symmetry": "B3u (∥ a)", "relative_intensity": 0, "raman_active": false, "kinetic_energy": "N 95%", "motion": "stretches Nd–N"}, {"frequency_cm-1": 410, "symmetry": "B3g", "relative_intensity": null, "raman_active": true, "kinetic_energy": "N 97%", "motion": "stretches Nd–N"}, {"frequency_cm-1": 410, "symmetry": "B1u (∥ c)", "relative_intensity": 100, "raman_active": false, "kinetic_energy": "N 95%", "motion": "stretches Nd–N"}, {"frequency_cm-1": 411, "symmetry": "B1g", "relative_intensity": null, "raman_active": true, "kinetic_energy": "N 98%", "motion": "stretches Nd–N"}, {"frequency_cm-1": 487, "symmetry": "B2u (∥ b)", "relative_intensity": 30, "raman_active": false, "kinetic_energy": "N 93%", "motion": "stretches Nd–N"}, {"frequency_cm-1": 495, "symmetry": "Au", "relative_intensity": null, "raman_active": false, "kinetic_energy": "N 93%", "motion": "stretches Nd–N"}, {"frequency_cm-1": 512, "symmetry": "B3u (∥ a)", "relative_intensity": 32, "raman_active": false, "kinetic_energy": "N 93%", "motion": "stretches Nd–N"}, {"frequency_cm-1": 560, "symmetry": "B1u (∥ c)", "relative_intensity": 1, "raman_active": false, "kinetic_energy": "N 93%", "motion": "stretches Nd–N"}, {"frequency_cm-1": 600, "symmetry": "B1g", "relative_intensity": null, "raman_active": true, "kinetic_energy": "N 98%", "motion": "stretches Nd–N"}, {"frequency_cm-1": 604, "symmetry": "B3g", "relative_intensity": null, "raman_active": true, "kinetic_energy": "N 99%", "motion": "stretches Nd–N"}]}, "structure": {"cell": {"a": 13.475, "b": 6.88, "c": 6.273}, "sites": [["Nd", "8d", 0.0921, 0.1759, 0.0058], ["N", "4c", 0, 0.9925, 0.25], ["Cl", "4c", 0, 0.5017, 0.25], ["Cl", "8d", 0.2173, 0.1418, 0.3991]], "relaxed_in": "r²SCAN", "starting_structure": "a calculated one from the Materials Project"}, "ground_state": {"method": "r²SCAN", "program": "our DFT code", "energy_above_hull_meV_per_atom": 0, "magnetic_order_without_4f_moments": "none"}, "notes_on_the_results": {"notes": ["The Born charges, as means over directions and each element's atoms, are 3.74 for Nd, −3.36 for N and −1.37 for Cl. A line's dipole needn't follow from the mean Born charges, since their principal values run from −4.54 to −2.67 for N and from −2.25 to −0.70 for Cl.", "The remaining notes are on the crystal's structure and ground state.", "Learned potentials relaxed some other structures of this formula and put them higher, and DFT didn't calculate them, so one may still be lower."]}, "run_times": {"this_property": ["Our DFT code, r²SCAN DFPT Γ-point phonons, permittivity and Born charges with their ground state (24 atoms, 18 k-points, 4×4×4 k-mesh for the field's response in a reduced basis): 10 min on 16 vCPUs (Intel Xeon).", "Our DFT code, r²SCAN DFPT Γ-point phonons with their ground state (24 atoms, 64 k-points): 23 min on 16 vCPUs (Intel Xeon).", "Together these used 9.0 vCPU-hours."]}}